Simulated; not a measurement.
{"property": "hyperfine couplings of a paramagnetic defect, as ESR and ENDOR would see them", "host": "monoclinic HfO₂", "formula": "HfO2", "defect": "N on a site of O next to Sn on a site of Hf", "symbol": "N_O–Sn_Hf", "charge": 0, "spin_S": "1/2", "lies_on": "site 2 of O's 2 kinds (3 Hf at a mean 2.08 Å in the crystal)", "method": "Every coupling is calculated by DFT, and not measured, in the plane-wave PAW program VASP 6.6.1 (a patched build), with the tensors as in Szász, Hornos, Marsman and Gali (Phys. Rev. B 88, 075202). Each is under its method's name: the screened hybrid HSE06; DD-PBE0, an unscreened hybrid with a share of 1/ε∞ = 0.22 of exact exchange (with ε∞ from r²SCAN in our DFT code); the meta-GGA r²SCAN; or the GGA PBEsol. With less exact exchange a trapped carrier tends to spread further. The cell has 144 sites, on r²SCAN's lattice from our DFT code, with the Γ point alone, a cutoff of 400 eV and the PAW files Hf_sv, N, O and Sn_d_GW. The starting structure and the spin came from an earlier search over sites, shapes and spins, in r²SCAN and HSE06 in our DFT code. HSE06 relaxed it at that spin, aiming at forces under 0.05 eV/Å. Each method was then made self-consistent at that one structure and spin, from HSE06's orbitals. The contact term includes VASP's perturbative term for the core's polarisation at N and O, which VASP finds with a GGA's potential in every method. It leaves out the frozen core's polarisation at Hf and Sn. No quadrupole coupling is given for Hf, as the field gradient there depends too much on the PAW file or on spin–orbit coupling. The calculation is scalar-relativistic, with no spin–orbit coupling, and so has no g shift and no orbital term. It has no vibrations either. Nuclear spins, moments and abundances are from EasySpin's table, after Stone (IAEA INDC(NDS)-0658 and 0650).", "lab_check": "For nuclei other than transition-metal guests' own, the method passed its check against 73 measured couplings of 45 centres: HSE06's median error in a coupling's size was 7%, with 65 within 30%. DD-PBE0's was 7%, r²SCAN's 10% and PBEsol's 19%. HSE06's median error in 16 measured quadrupole couplings' sizes was 8%, and 58 of 71 centres had the point group of their source's model. Signs weren't checked, and many of the measured values were read from abstracts or from others' tables. Another 8 measured centres have no finished calculation.", "known_error": "In tests in HSE06 on a few centres, the largest coupling of the atom with the most spin changed by up to 7% in a cell twice as large (5 centres, in SiC, AlN, Si₃N₄ and HfO₂), by up to 3% with a higher cutoff and finer grids (9 centres), and by under 1% when relaxed further (10). In the first two of those tests, weaker couplings changed by up to 11% and 6%. All of those were at the Γ point. For five more centres in smaller cells of InGaZnO₄, In₂O₃ and ZnO, three of them at a mean-value point, the higher cutoff and finer grids changed none by over 4%. In narrower gaps the spin reaches further, and the errors are larger: for Se⁺ in Si, in PBEsol, 512 sites on a mesh changed the nearest Si's coupling by about 20%, and a weaker one by over a factor of two. Each PAW file was tested on a few small radicals or free ions, against all-electron X2C in PySCF in the same functional, with the coupling's operator by our own code. Each isotope below has VASP's error in a for the worst test with s-like spin, and for the worst with pure p or d spin, whose a comes from polarisation alone, where there was such a test. Those errors are percentages of the all-electron HSE06 value, and a positive one lies on the side away from zero. With p or d spin, much of r²SCAN's and PBEsol's difference from HSE06 in a is this error in the core's treatment, so b and the atoms' spins compare the functionals more fairly. The field gradients weren't tested in that way. Quadrupole couplings of B, Zn, Ga, Ge and In may be somewhat off. Searching 61 defects again, with three times the random moves, found a lower state at 7 of their 183 stable charges (4%).", "definitions": "Couplings are for H = S·A·I, with the state's whole spin S, and include the sign of the isotope's magnetic moment. The isotropic part a is the contact term. The axial part b is half of the dipolar principal value of largest size, so an axial tensor has a + 2b along its axis and a − b across it. At g = 2, 28.0 MHz splits a line by 1 mT. Vzz is the electric field gradient's principal value of largest size, and η is |Vxx − Vyy|/|Vzz|. In the methods other than HSE06, b and Vzz are from the principal values whose axes lie nearest to HSE06's. An atom's spin is the net spin, in electrons, of all the space that is nearer to it than to any other atom, so a vacancy's is shared among its neighbours. The parts by angular momentum are those within its PAW sphere, which misses much of a diffuse orbital and can take in some of a neighbour's. Places are in Å from the defect's middle. They and the axes are in the Cartesian frame of the primitive cell below. A small v is a vacancy.", "notes": ["In the search this charge was never the lowest, at any Fermi level in the gap, so it would be seen only out of equilibrium, as after light or irradiation."], "structure_in_HSE06": {"in_words": "One N lies on a 3-fold site of O, with 1 Sn at 2.06 Å, 2 Hf at 2.16 to 2.19 Å and 3 O at 2.62 to 2.75 Å. One Sn lies on a 7-fold site of Hf, with 6 O at 2.03 to 2.58 Å and 1 N at 2.06 Å. Those two atoms are 2.06 Å apart.", "atoms_as_element_x_y_z_spin": ["N 0.56 0.77 -0.41 0.89", "Sn -0.56 -0.77 0.41 0.00", "O 1.17 -1.81 0.65 0.01", "O -1.25 -2.08 -1.07 0.00", "O 0.16 -0.05 2.28 0.01", "O -2.13 0.41 1.25 0.01", "O -1.66 -2.23 1.52 0.00", "Hf 2.34 1.94 -0.12 0.00", "Hf -0.18 1.49 -2.34 -0.01", "O -1.83 0.47 -1.45 0.00", "O 1.56 2.58 -2.01 0.00", "O 1.02 -0.01 -3.01 0.04", "O 1.11 3.39 0.61 0.03", "O 2.98 0.45 1.30 0.00", "O -1.23 3.05 -1.11 0.01"]}, "spin_on_all_atoms_by_element": {"HSE06": {"Hf": -0.01, "N": 0.89, "O": 0.12, "Sn": 0.0}, "DD-PBE0": {"Hf": -0.01, "N": 0.88, "O": 0.13, "Sn": 0.0}, "r²SCAN": {"Hf": -0.01, "N": 0.87, "O": 0.15, "Sn": 0.0}, "PBEsol": {"Hf": -0.01, "N": 0.81, "O": 0.2, "Sn": 0.0}}, "isotopes": {"¹¹⁹Sn": {"I": "1/2", "γ/2π_MHz/T": -15.966, "natural_abundance_percent": 8.59, "tests_on_radicals": {"with s-like spin": {"all_electron_a_in_HSE06_MHz": -4108, "VASP's_error_percent": {"HSE06": -2, "r²SCAN": -3, "PBEsol": 4}}, "with pure p spin": {"all_electron_a_in_HSE06_MHz": -1134, "VASP's_error_percent": {"HSE06": -9, "r²SCAN": -22, "PBEsol": 8}}, "VASP's_error_in_b_in_HSE06_percent": 0}}, "¹⁴N": {"I": "1", "γ/2π_MHz/T": 3.078, "Q_barn": 0.02044, "natural_abundance_percent": 99.632, "tests_on_radicals": {"with s-like spin": {"all_electron_a_in_HSE06_MHz": 127, "VASP's_error_percent": {"HSE06": 2, "r²SCAN": 13, "PBEsol": 5}}, "with pure p spin": {"all_electron_a_in_HSE06_MHz": 26.2, "VASP's_error_percent": {"HSE06": 6, "r²SCAN": 67, "PBEsol": 22}}, "VASP's_error_in_b_in_HSE06_percent": 3}}, "¹⁷⁷Hf": {"I": "7/2", "γ/2π_MHz/T": 1.728, "Q_barn": 3.37, "natural_abundance_percent": 18.6, "tests_on_radicals": {"with pure d spin": "none", "with s-like spin": {"all_electron_a_in_HSE06_MHz": 511, "VASP's_error_percent": {"HSE06": 10, "r²SCAN": 10, "PBEsol": 12}}, "VASP's_error_in_b_in_HSE06_percent": -7}}, "¹⁷O": {"I": "5/2", "γ/2π_MHz/T": -5.774, "Q_barn": -0.0256, "natural_abundance_percent": 0.038, "tests_on_radicals": {"with s-like spin": {"all_electron_a_in_HSE06_MHz": -275, "VASP's_error_percent": {"HSE06": 3, "r²SCAN": 15, "PBEsol": 6}}, "with pure p spin": {"all_electron_a_in_HSE06_MHz": -58.8, "VASP's_error_percent": {"HSE06": 5, "r²SCAN": 69, "PBEsol": 19}}, "VASP's_error_in_b_in_HSE06_percent": 2}}}, "about_the_shells": "No symmetry was imposed on the runs. The approximate point group has those of the crystal's operations that keep the nearby atoms within 0.07 Å (0.2 Å in a flexible network, if its bonds match), and the main spins and their couplings within 15%, in HSE06 or on a mesh if one was run. Spins and tensors are averaged over it, since the supercell and its k-point often have less symmetry than the defect. Where they split like nuclei by more than that, the group found is too low. A shell is the nuclei of one element that lie about as far from the defect's middle and whose principal values match within about 5% of the largest, by symmetry or by chance. Its values are their mean, and its place, neighbours and axis are those of one of them. Only the defect's own atoms, those with the most spin and the most strongly coupled are given, and none that lies nearly as close to the defect's image in the next cell. The values are for one frozen structure, whose spin can be gathered on fewer atoms than ESR finds. A real centre that hops or tunnels between like distortions shows their average, and one on another of the host's sites may differ.", "approximate_point_group": "C1", "shells": [{"nucleus": "¹¹⁹Sn", "count": 1, "role": "the defect's own", "place_Å": "-0.56 -0.77 0.41", "from_the_nearest_atom_with_the_most_spin_Å": 2.06, "neighbours": "5 O at 2.03 to 2.15 Å and 1 N at 2.06 Å", "spin_on_each_atom": {"HSE06": -0.003, "DD-PBE0": -0.003, "r²SCAN": -0.004, "PBEsol": -0.002}, "spin_in_its_sphere_in_HSE06": {"s": -0.01, "p": -0.008, "d": 0.005, "f": 0.005}, "isotropic_a_MHz": {"HSE06": 482, "DD-PBE0": 472, "r²SCAN": 516, "PBEsol": 471}, "axial_b_MHz": {"HSE06": 10.2, "DD-PBE0": 9.87, "r²SCAN": 10.9, "PBEsol": 7.81}, "principal_values_in_HSE06_MHz": [502, 477, 466], "axis_of_b_in_HSE06": "0.37 0.75 -0.55"}, {"nucleus": "¹⁴N", "count": 1, "role": "the defect's own and the one with the most spin in HSE06", "place_Å": "0.56 0.77 -0.41", "neighbours": "1 Sn at 2.06 Å and 2 Hf at 2.16 to 2.19 Å", "spin_on_each_atom": {"HSE06": 0.887, "DD-PBE0": 0.882, "r²SCAN": 0.869, "PBEsol": 0.807}, "spin_in_its_sphere_in_HSE06": {"s": 0.019, "p": 0.543}, "isotropic_a_MHz": {"HSE06": 22.2, "DD-PBE0": 21.4, "r²SCAN": 47.8, "PBEsol": 17.3}, "core's_part_of_a_in_HSE06_MHz": -39.1, "axial_b_MHz": {"HSE06": 38.5, "DD-PBE0": 38.4, "r²SCAN": 38.4, "PBEsol": 34.9}, "principal_values_in_HSE06_MHz": [99.2, -16.7, -15.8], "axis_of_b_in_HSE06": "-0.56 0.66 0.51", "quadrupole_coupling_eQVzz/h_MHz": {"HSE06": 5.64, "DD-PBE0": 5.64, "r²SCAN": 5.56, "PBEsol": 5.18}, "η_in_HSE06": 0.66}, {"nucleus": "¹⁷⁷Hf", "count": 1, "place_Å": "2.34 1.94 -0.12", "from_the_nearest_atom_with_the_most_spin_Å": 2.16, "neighbours": "6 O at 2.03 to 2.23 Å and 1 N at 2.16 Å", "spin_on_each_atom": {"HSE06": -0.002, "DD-PBE0": -0.002, "r²SCAN": -0.005, "PBEsol": -0.002}, "spin_in_its_sphere_in_HSE06": {"s": -0.001, "p": -0.001, "d": -0.005}, "isotropic_a_MHz": {"HSE06": -23.9, "DD-PBE0": -23.6, "r²SCAN": -26.9, "PBEsol": -20.9}, "axial_b_MHz": {"HSE06": -0.95, "DD-PBE0": -0.94, "r²SCAN": -1.02, "PBEsol": -0.74}, "principal_values_in_HSE06_MHz": [-25.8, -23.6, -22.3], "axis_of_b_in_HSE06": "0.84 0.51 -0.20"}, {"nucleus": "¹⁷O", "count": 1, "place_Å": "1.02 -0.01 -3.01", "from_the_nearest_atom_with_the_most_spin_Å": 2.75, "neighbours": "3 Hf at 2.04 to 2.15 Å", "spin_on_each_atom": {"HSE06": 0.036, "DD-PBE0": 0.037, "r²SCAN": 0.041, "PBEsol": 0.052}, "spin_in_its_sphere_in_HSE06": {"s": 0.002, "p": 0.03}, "isotropic_a_MHz": {"HSE06": -13.3, "DD-PBE0": -13.1, "r²SCAN": -15.7, "PBEsol": -11.7}, "core's_part_of_a_in_HSE06_MHz": 4.91, "axial_b_MHz": {"HSE06": -6.11, "DD-PBE0": -6.26, "r²SCAN": -7.04, "PBEsol": -8.27}, "principal_values_in_HSE06_MHz": [-25.6, -7.38, -7.09], "axis_of_b_in_HSE06": "-0.15 -0.06 0.99", "quadrupole_coupling_eQVzz/h_MHz": {"HSE06": 0.99, "DD-PBE0": 0.96, "r²SCAN": 0.85, "PBEsol": 0.86}, "η_in_HSE06": 0.64}, {"nucleus": "¹⁷⁷Hf", "count": 1, "place_Å": "-0.18 1.49 -2.34", "from_the_nearest_atom_with_the_most_spin_Å": 2.19, "neighbours": "6 O at 2.04 to 2.25 Å and 1 N at 2.19 Å", "spin_on_each_atom": {"HSE06": -0.008, "DD-PBE0": -0.008, "r²SCAN": -0.01, "PBEsol": -0.007}, "spin_in_its_sphere_in_HSE06": {"s": -0.001, "p": -0.001, "d": -0.01}, "isotropic_a_MHz": {"HSE06": -22.3, "DD-PBE0": -21.9, "r²SCAN": -24.6, "PBEsol": -20.3}, "axial_b_MHz": {"HSE06": -0.77, "DD-PBE0": -0.76, "r²SCAN": -0.81, "PBEsol": -0.6}, "principal_values_in_HSE06_MHz": [-23.8, -21.6, -21.4], "axis_of_b_in_HSE06": "0.35 -0.41 0.84"}, {"nucleus": "¹⁷O", "count": 1, "place_Å": "1.11 3.39 0.61", "from_the_nearest_atom_with_the_most_spin_Å": 2.87, "neighbours": "3 Hf at 2.03 to 2.14 Å", "spin_on_each_atom": {"HSE06": 0.026, "DD-PBE0": 0.026, "r²SCAN": 0.03, "PBEsol": 0.038}, "spin_in_its_sphere_in_HSE06": {"s": 0.001, "p": 0.021}, "isotropic_a_MHz": {"HSE06": -6.96, "DD-PBE0": -6.78, "r²SCAN": -8.69, "PBEsol": -5.62}, "core's_part_of_a_in_HSE06_MHz": 3.52, "axial_b_MHz": {"HSE06": -4.42, "DD-PBE0": -4.53, "r²SCAN": -5.13, "PBEsol": -6.0}, "principal_values_in_HSE06_MHz": [-15.8, -2.67, -2.42], "axis_of_b_in_HSE06": "0.48 0.88 0.04", "quadrupole_coupling_eQVzz/h_MHz": {"HSE06": -0.73, "DD-PBE0": -0.71, "r²SCAN": -0.66, "PBEsol": -0.71}, "η_in_HSE06": 0.61}, {"nucleus": "¹⁷O", "count": 1, "place_Å": "-1.23 3.05 -1.11", "from_the_nearest_atom_with_the_most_spin_Å": 2.98, "neighbours": "4 Hf at 2.13 to 2.25 Å", "spin_on_each_atom": {"HSE06": 0.013, "DD-PBE0": 0.013, "r²SCAN": 0.014, "PBEsol": 0.016}, "spin_in_its_sphere_in_HSE06": {"s": 0.001, "p": 0.01}, "isotropic_a_MHz": {"HSE06": -4.65, "DD-PBE0": -4.55, "r²SCAN": -5.22, "PBEsol": -3.74}, "core's_part_of_a_in_HSE06_MHz": 1.58, "axial_b_MHz": {"HSE06": -2.25, "DD-PBE0": -2.29, "r²SCAN": -2.54, "PBEsol": -2.56}, "principal_values_in_HSE06_MHz": [-9.15, -2.42, -2.37], "axis_of_b_in_HSE06": "-0.54 0.77 -0.35", "quadrupole_coupling_eQVzz/h_MHz": {"HSE06": -0.69, "DD-PBE0": -0.69, "r²SCAN": -0.7, "PBEsol": -0.71}, "η_in_HSE06": 0.3}, {"nucleus": "¹⁷O", "count": 1, "place_Å": "3.39 0.37 -1.32", "from_the_nearest_atom_with_the_most_spin_Å": 3.0, "neighbours": "4 Hf at 2.14 to 2.25 Å", "spin_on_each_atom": {"HSE06": 0.013, "DD-PBE0": 0.013, "r²SCAN": 0.014, "PBEsol": 0.016}, "spin_in_its_sphere_in_HSE06": {"s": 0.001, "p": 0.009}, "isotropic_a_MHz": {"HSE06": -4.37, "DD-PBE0": -4.28, "r²SCAN": -5.11, "PBEsol": -3.35}, "core's_part_of_a_in_HSE06_MHz": 1.53, "axial_b_MHz": {"HSE06": -2.19, "DD-PBE0": -2.23, "r²SCAN": -2.49, "PBEsol": -2.58}, "principal_values_in_HSE06_MHz": [-8.75, -2.2, -2.16], "axis_of_b_in_HSE06": "0.97 0.07 -0.24", "quadrupole_coupling_eQVzz/h_MHz": {"HSE06": -0.75, "DD-PBE0": -0.75, "r²SCAN": -0.79, "PBEsol": -0.79}, "η_in_HSE06": 0.82}], "agreement_between_methods": {"about": "Each is against HSE06. The overlap is 1 − Σ|s − s′|/Σ(|s| + |s′|) over all atoms, and is 1 where their spins are the same. The counts and the mean are over the shells above that have a principal value of 5 MHz or more in HSE06, and the mean is of the changes' sizes, in the principal value whose axis lies nearest to that of HSE06's largest. DD-PBE0 has nearly HSE06's share of exact exchange in this host, so their agreement is little test.", "DD-PBE0": {"overlap_of_the_atoms'_spins": 1.0, "shells_with_the_same_sign_of_a": "8 of 8", "same_strongest_shell": true, "mean_change_in_the_largest_principal_value_percent": 1}, "r²SCAN": {"overlap_of_the_atoms'_spins": 0.98, "shells_with_the_same_sign_of_a": "8 of 8", "same_strongest_shell": true, "mean_change_in_the_largest_principal_value_percent": 15}, "PBEsol": {"overlap_of_the_atoms'_spins": 0.92, "shells_with_the_same_sign_of_a": "8 of 8", "same_strongest_shell": true, "mean_change_in_the_largest_principal_value_percent": 8}}, "host_crystal": {"space_group": "P2_1/c", "primitive_cell_Å": ["5.1136 0.0000 -0.0068", "0.0000 5.1816 0.0000", "-0.8647 0.0000 5.2237"], "supercell_matrix": [[-1, 2, -1], [1, 2, 1], [2, -1, -1]], "nearest_image_Å": 12.4}, "run_times": ["a rough start in PBEsol or PBEsol+U, an HSE06 relaxation, and the couplings in HSE06 and then in the three other methods, in VASP (144 atoms): 10,907 s on 16 vCPUs (AMD EPYC)."]}